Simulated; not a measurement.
{"formula": "CrNiPt14", "space_group": "P4/mmm", "property": "electric field gradients and quadrupole couplings", "method": {"name": "r²SCAN", "program": "dft", "known_error": "In our tests on 74 crystals, none a known magnet or with a U, 83 quadrupole couplings lay typically 10% from the measured ones, but small ones can be far off, and in four salts with nearly degenerate d orbitals Fe's Mössbauer splittings were mostly 1.6 to 3 times too large."}, "notes": ["Spin–orbit coupling is left out, which can move the gradients at and beside Pt. In our tests it moved some heavy elements' by next to nothing, and Bi's in Bi₂Se₃ by over half.", "The gradients are those of the magnetic state, whose order, uneven filling of the orbitals or slight distortion can give a site a gradient or an asymmetry that the structure's symmetry forbids.", "The remaining notes are on the crystal's structure and ground state.", "r²SCAN puts the magnetic metals Cr, Fe and Co too low in energy beside many of their compounds, so one that has been made can seem unstable, most of all where that element is among its competing phases.", "r²SCAN can give a metal moments that are too large, or that the real one lacks, and can choose the wrong order."], "caution": "Some of these results are doubtful; see the notes after them.", "values": {"sites": null}, "structure": {"cell": {"a": 5.517, "c": 7.846}, "sites": [["Cr", "1a", 0, 0, 0], ["Ni", "1c", 0.5, 0.5, 0], ["Pt", "1b", 0, 0, 0.5], ["Pt", "1d", 0.5, 0.5, 0.5], ["Pt", "2e", 0, 0.5, 0.5], ["Pt", "2f", 0, 0.5, 0], ["Pt", "8r", 0.2503, 0.2503, 0.2414]], "relaxed_in": "r²SCAN", "starting_structure": "a calculated one from the Alexandria database"}, "ground_state": {"method": "r²SCAN", "program": "dft", "energy_above_hull_meV_per_atom": 10, "magnetic_order": "antiferromagnetic"}, "notes_on_the_results": {"notes": ["The gradients are for atoms at rest. Vzz is the tensor's principal value of largest size, in 10²¹ V/m², and η its asymmetry. A site's number counts its element's sites in the structure's order. None is given as a value, since a gradient at Pt didn't settle.", "The gradient at Pt1 didn't settle, since its Vzz of about −2.72 changes by 0.88 on a coarser mesh of k-points.", "At Pt2, Vzz = −3.32 along c and η = 0. A coarser mesh of k-points changes it by 20%.", "At Pt3, Vzz = +1.69 along c and η = 0.81. A coarser mesh of k-points changes it by 22%.", "At Pt4, Vzz = +4.21 at right angles to c (towards a neighbouring Cr) and η = 0.43.", "At Pt5, Vzz = +1.40 along its bonds to Cr and Pt and η = 0.31. A coarser mesh of k-points changes it by 14%.", "By Löwdin's projections, Pt2's d orbitals hold 9.01 electrons, and dxy + dx²−y² − (dxz + dyz)/2 − dz² is −0.09, with z along the axis of Vzz; Pt3's d orbitals hold 8.95 electrons, and dxy + dx²−y² − (dxz + dyz)/2 − dz² is −0.02, with z along the axis of Vzz; Pt4's d orbitals hold 8.93 electrons, and dxy + dx²−y² − (dxz + dyz)/2 − dz² is −0.02, with z along the axis of Vzz. These counts move charge from anions to cations, so they compare only between sites with like neighbours, and to about 0.03 electron. A positive imbalance makes Vzz more positive, but uneven p orbitals, which aren't counted, often outweigh it.", "Vzz at other sites: Cr +1.17, Ni +7.67.", "At another element's site that isn't called unsure, a coarser mesh of k-points may change the gradient by up to a quarter, or by 0.04 × 10²¹ V/m² where it is small."]}, "run_times": {"this_property": ["r²SCAN single point with electric field gradients, 2 runs (32 atoms, spin-polarised, 800 eV cutoff): 80 s (200 k-points) and 3.9 min (128 k-points) on 16 vCPUs.", "r²SCAN single point (32 atoms, 432 k-points, spin-polarised): 1.8 min on 16 vCPUs (AMD EPYC).", "Together these used 1.9 vCPU-hours."]}}